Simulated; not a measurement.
{"formula": "W2RhPt6", "space_group": "C2/m", "property": "electric field gradients and quadrupole couplings", "method": {"name": "r²SCAN", "program": "dft", "known_error": "These runs use's own PAW data, which differ from the ground state's."}, "notes": ["The gradients are for atoms at rest. Vzz is the tensor's principal value of largest size. A site's number counts its element's sites in the structure's order.", "Spin–orbit coupling is left out, which can move the gradients at and beside W and Pt. In our tests it moved some heavy elements' by next to nothing, and Bi's in Bi₂Se₃ by over half."], "caution": "Some of these results are doubtful; see the notes after them.", "structure": {"cell": {"a": 12.147, "b": 2.762, "c": 8.322, "beta": 103.23}, "sites": [["W", "4i", 0.3334, 0, 0.7785], ["Rh", "2a", 0, 0, 0], ["Pt", "4i", 0.0051, 0, 0.329], ["Pt", "4i", 0.3299, 0, 0.4405], ["Pt", "4i", 0.3326, 0, 0.1052]], "relaxed_in": "r²SCAN", "starting_structure": "a calculated one from the Alexandria database"}, "values": {"sites": {"W": {"Vzz_1e21_V_per_m2": 7.4, "asymmetry": 0.98}, "Rh": {"Vzz_1e21_V_per_m2": 3.61, "asymmetry": 0.5}, "Pt1": {"Vzz_1e21_V_per_m2": 4.26, "asymmetry": 0.4, "Vzz_axis": "at 31° to its shortest bond (to W)"}, "Pt2": {"Vzz_1e21_V_per_m2": 5.75, "asymmetry": 0.2, "Vzz_axis": "at 37° to its shortest bond (to W)"}, "Pt3": {"Vzz_1e21_V_per_m2": 3.85, "asymmetry": 0.7, "Vzz_axis": "at 26° to its shortest bond (to W)"}}}, "ground_state": {"method": "r²SCAN", "program": "dft", "energy_above_hull_meV_per_atom": 90, "magnetic_order": "none"}, "notes_on_the_results": {"notes": ["By Löwdin's projections in the DFT code, Pt1's d orbitals hold 8.90 electrons, and dxy + dx²−y² − (dxz + dyz)/2 − dz² is +0.10, with z along the axis of Vzz; Pt2's d orbitals hold 8.92 electrons, and dxy + dx²−y² − (dxz + dyz)/2 − dz² is +0.12, with z along the axis of Vzz; Pt3's d orbitals hold 8.89 electrons, and dxy + dx²−y² − (dxz + dyz)/2 − dz² is +0.11, with z along the axis of Vzz. These counts move charge from anions to cations, so they compare only between sites with like neighbours, and to about 0.03 electron. A positive imbalance makes Vzz more positive, but uneven p orbitals, which aren't counted, often outweigh it.", "The gradient at Pt1, Pt2 and Pt3 is what is left of large parts that cancel.", "At W and Rh, a coarser mesh of k-points may change the gradient by up to a quarter, or by 0.04 × 10²¹ V/m² where it is small.", "We haven't compared a gradient at W, Pt1, Pt2 and Pt3 with measurement, so the known error doesn't cover it.", "Where the asymmetry is near 1, Vzz's sign and axis say little."]}, "run_times": {"this_property": ["r²SCAN single point with electric field gradients (9 atoms, 3,240 k-points): 1.8 min on 16 vCPUs (Intel Xeon).", "r²SCAN single point with electric field gradients on a coarser k-mesh as a check (9 atoms, 1,620 k-points): 45 s on 16 vCPUs (Intel Xeon).", "r²SCAN single point (9 atoms, 750 k-points): 16 s on 16 vCPUs (AMD EPYC).", "Together these used 46 vCPU-minutes."]}}